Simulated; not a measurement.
{"formula": "In2Ga6Al", "space_group": "Cmmm", "property": "plasma frequency and Fermi velocity", "method": {"name": "r²SCAN", "program": "The DFT code and BoltzTraP2 26.3.1", "known_error": "In our tests on 28 metals, its plasma frequencies missed the measured ones by 13% in the median and were mostly too high, most of all in the magnets Fe and FeSn, at 1.7 and 2.6 times the measured."}, "notes": ["BoltzTraP2 interpolated the bands from 3500 irreducible k-points. The sums over the Fermi surface are at 300 K, without spin–orbit coupling. The plasma frequency is Drude's, unscreened. All electrons are taken to have one mean free path λ, which isn't calculated. Correlations that make electrons heavier are left out."], "values": {"plasma_frequency_eV": 7.35, "rms_fermi_velocity_1e5_m_per_s": 10.3, "resistivity_times_mean_free_path_1e-16_ohm_m2": 10.0, "lowest_plasma_frequency_eV": 6.52, "highest_plasma_frequency_eV": 8.4, "resistivity_times_mean_free_path_along_best_axis_1e-16_ohm_m2": 8.09, "resistivity_times_mean_free_path_along_worst_axis_1e-16_ohm_m2": 11.4}, "structure": {"cell": {"a": 6.661, "b": 16.777, "c": 3.301}, "sites": [["In", "4i", 0, 0.2216, 0], ["Ga", "4g", 0.1863, 0, 0], ["Ga", "8q", 0.2039, 0.3635, 0.5], ["Al", "2c", 0.5, 0, 0.5]], "relaxed_in": "r²SCAN", "starting_structure": "a calculated one from the Alexandria database"}, "ground_state": {"method": "r²SCAN", "program": "dft", "energy_above_hull_meV_per_atom": 119, "magnetic_order": "none"}, "notes_on_the_results": {"notes": ["The plasma frequency is 8.40 eV along c, 7.00 along b and 6.52 along a, with a root mean square of 7.35. On their own k-mesh, these sums have 0.40 states per eV and atom at the Fermi level.", "The resistivity times λ is 8.09 × 10⁻¹⁶ Ω m² along c, 11.4 along b and 11.4 along a, with a harmonic mean of 10.0."]}, "run_times": {"this_property": ["r²SCAN single point with band energies (9 atoms, 240 k-points, bands at 79 k-points): 17 s on 4 vCPUs (AMD EPYC).", "r²SCAN single point with band energies, 9 runs (9 atoms, 240 k-points): from 8 s (bands at 198 k-points) to 29 s (bands at 1,750 k-points) on 16 vCPUs (AMD EPYC), summing to 2.6 min.", "BoltzTraP2, band interpolation and Boltzmann transport, 4 runs (9 atoms, 9 bands): from 17 s (198 irreducible k-points) to 26 s (1,313 irreducible k-points) on 4 vCPUs (Intel Xeon), summing to 83 s.", "BoltzTraP2, band interpolation and Boltzmann transport (9 atoms, 9 bands, 3,500 irreducible k-points): 46 s on 32 vCPUs (Intel Xeon).", "Together these used 73 vCPU-minutes."]}}